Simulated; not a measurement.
{"formula": "Rb2AgVS4", "space_group": "Fddd", "property": "relaxed structure and ground state", "method": {"name": "vdW-DF2", "program": "VASP 6.6.1", "in_general": "The crystal is relaxed with density functional theory in VASP, a plane-wave PAW code, using vdW-DF2, a nonlocal van der Waals functional, with spin. DFT starts from a learned potential's guess (PET-MAD or PET-OMat) where that lies near the starting structure, and from the starting structure too where the guess goes far. A few collinear magnetic orders are tried wherever a moment survives, and the relaxation keeps the starting symmetry unless such an order lowers it. All this is at 0 K, for perfectly ordered crystals, without zero-point energy, spin–orbit coupling or a Hubbard U. VASP gives the energies, forces and stresses, and our own optimiser moves the atoms and the cell, with the stress corrected for the finite cutoff."}, "structure": {"origin_choice": 2, "cell": {"a": 6.055, "b": 13.66, "c": 23.453}, "sites": [["Rb", "16g", 0.125, 0.125, 0.4443], ["Ag", "8a", 0.125, 0.125, 0.125], ["V", "8b", 0.125, 0.125, 0.625], ["S", "32h", 0.0725, 0.2775, 0.9308]], "relaxed_in": "vdW-DF2", "starting_structure": "a measured one from the Crystallography Open Database", "before_relaxation": {"space_group": "Fddd", "origin_choice": 2, "cell": {"a": 5.82, "b": 13.359, "c": 23.184}, "sites": [["Rb", "16g", 0.125, 0.125, 0.4451], ["Ag", "8a", 0.125, 0.125, 0.125], ["V", "8b", 0.125, 0.125, 0.625], ["S", "32h", 0.0785, 0.2775, 0.9302]]}}, "values": {"volume_Å3_per_atom": 30.31, "density_g_per_cm3": 3.14, "formation_energy_eV_per_atom": -1.131, "band_gap_eV": 1.28, "least_direct_gap_eV": 1.4, "magnetic_order": "none"}, "measured": ["Measured at an unlisted temperature: a = 5.820 Å, b = 13.359 Å and c = 23.184 Å (Bensch and Dürichen, Chemische Berichte, 1996; COD 1509519). The relaxed volume is 7.6% larger. In the measured cell, the relaxed fractional coordinates put every atom within 0.04 Å of its measured place."], "notes_on_the_results": {"notes": ["Relaxed Rb₂AgVS₄: space group Fddd, 16 atoms in the primitive cell, 30.31 Å³ per atom, 3.14 g/cm³", "Neighbours: Rb has 8 S (4 at 3.43, 2 at 3.61 and 2 at 3.95 Å). Ag has 4 S at 2.62 Å and 2 V at 3.03 Å [AgS₄ tetrahedron, angles 91 to 120°]. V has 4 S at 2.22 Å and 2 Ag at 3.03 Å [VS₄ tetrahedron, angles 106 to 115°]. S has 1 V at 2.22 Å, 1 Ag at 2.62 Å (V–S–Ag 77°) and 4 Rb (2 at 3.43, 1 at 3.61 and 1 at 3.95 Å).", "Formation energy: −1.131 eV per atom, from bcc Rb (space group Im-3m), fcc Ag (space group Fm-3m), bcc V (space group Im-3m) and orthorhombic S₈ (space group Fddd).", "Magnetism: no moments survive from a start with parallel spins.", "Band gap (vdW-DF2): 1.28 eV, indirect, from a point near k = (0.5, 0, 0.05) to Γ. The least direct gap is 1.40 eV, at a point near k = (0.49, 0, 0). Here k is in the reciprocal axes of the conventional cell."]}, "run_times": {"this_calculation": ["VASP, vdW-DF2 single point, 2 runs (16 atoms): 2.0 min (12 k-points, spin-polarised, light settings) and 2.3 min (48 k-points) on 32 vCPUs (AMD EPYC).", "The learned potential PET-OMat, finite-difference Hessian to precondition DFT's relaxation (16 atoms): 12 s on 4 vCPUs (AMD EPYC).", "VASP, vdW-DF2 relaxation (16 atoms, 12 k-points, 6 steps): 7.9 min on 32 vCPUs (AMD EPYC).", "VASP, vdW-DF2 single point with band energies (16 atoms, 20 k-points, bands at 126 k-points): 15 min on 32 vCPUs (AMD EPYC).", "Together these used 14 vCPU-hours."]}}